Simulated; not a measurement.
{"formula": "YPdPtSi2", "space_group": "P4/nmm", "property": "optical response and colour of a metal", "method": {"name": "r²SCAN", "program": "dft", "known_error": "In our tests on 21 metals, its reflectance near 633 nm missed the measured one by 4 percentage points in the median, but by 19 to 28 in copper, TiN and AuAl₂, and in an earlier test by 38 in VN."}, "notes": ["The spectrum is that of independent particles, without local fields or spin–orbit coupling. The free electrons' damping isn't calculated, but taken as 0.1 eV. The transitions between bands are smeared by 0.1 eV, and their lifetimes, which would smooth peaks and dips, are left out.", "A reflectance is a flat surface's at normal incidence, and the colour is that of its mirror reflection in daylight. They and ε are means over polarisations. The film is free-standing and has that mean ε, and the sunlight is AM1.5G. The sphere is far smaller than the wavelength, and a value for a range is a mean over photon energy.", "The lowest plasmon is taken as the first energy at which ε₁ rises through zero with an ε₂ under 2, or under 5 if that zero is sharp. The strongest peak of energy loss can lie far higher. Over 8 eV ε₁ often grazes zero, so the plasmon can be many eV wide, and another zero could have counted. Its energy hasn't been tested against measurement."], "values": {"unscreened_plasma_energy_of_free_electrons_eV": 5.06, "least_unscreened_plasma_energy_over_polarisations_eV": 3.87, "polarisation_of_plasmon_and_onset": "across c", "lowest_plasmon_eV": 17.83, "interband_onset_eV": null, "reflectance_percent": {"450 nm": 36, "550 nm": 43, "633 nm": 50, "650 nm": 52}, "permittivity_at_633_nm": {"ε1": -3.7, "ε2": 10}, "interband_ε2": {"0.5 eV": 46, "0.75 eV": 27, "1 eV": 23, "1.25 eV": 25, "1.5 eV": 16, "2 eV": 9.5, "3 eV": 9.4, "5 eV": 7.9}, "plasmonic_quality_−ε1/ε2_at_633_nm": 0.37, "colour_CIELAB": {"L*": 72, "a*": 1, "b*": 8, "C*": 8}, "sunlight_absorbed_by_an_opaque_piece_percent": 42, "daylight_through_a_10_nm_film_percent": 41, "width_of_hyperbolic_range_eV": 0.0, "absorption_of_a_small_sphere_in_water_um2_per_um3": {"400 to 700 nm": 22, "700 to 1350 nm": 7.1}, "mean_interband_ε2_from_800_to_2500_nm": 26}, "structure": {"origin_choice": 2, "cell": {"a": 4.169, "c": 9.868}, "sites": [["Y", "2c", 0.25, 0.25, 0.2525], ["Pd", "2a", 0.75, 0.25, 0], ["Pt", "2c", 0.25, 0.25, 0.6239], ["Si", "2b", 0.75, 0.25, 0.5], ["Si", "2c", 0.25, 0.25, 0.8666]], "relaxed_in": "r²SCAN", "starting_structure": "a guess, made by putting other elements into another crystal's structure, and relaxing or resizing it with learned potentials"}, "ground_state": {"method": "r²SCAN", "program": "dft", "energy_above_hull_meV_per_atom": 0, "magnetic_order": "none"}, "notes_on_the_results": {"notes": ["The free electrons' plasma energy is 5.06 eV (5.6 across c and 3.9 along c). The plasmon is given for light polarised across c, where the crystal conducts best. That polarisation's ε₁ first rises through zero at 2.04 eV, but with an ε₂ of 8.4 that is too damped to count as a plasmon. The lowest zero that is sharp, or has little loss, is the plasmon at 17.83 eV.", "For light polarised across c, the ε₂ of the transitions between bands is already over 1 at 0.3 eV, the lowest energy that is looked at, so no onset is given. A clear window, in which it stays under 1 just above the plasmon, is looked for only where the plasmon lies under 5 eV.", "At 633 nm, by axis, ε is −1.5 + 8.6i across c and −8.2 + 13i along c. Depending on the polarisation, it reflects 44% across c and 62% along c, a contrast of 19 points by the unrounded values.", "The absorption of a small sphere of it in water has no strong, clear peak between 0.5 and 5 eV, but rises to 55 μm² per μm³ by 5 eV. The sphere's plasmon needs ε₁ near −3.5 and a small ε₂.", "From 5.01 eV to 6.46 eV, ε₁ is negative for one polarisation and positive for another, and that is the widest of several such stretches. But to count as hyperbolic it has to be larger in size than ε₂ in both, and no such range is 0.05 eV wide. Within that stretch it comes nearest at 5.60 eV, where ε is 1.5 + 6.0i across c and −1.4 + 7.0i along c."]}, "run_times": {"this_property": ["r²SCAN single point with independent-particle optics (10 atoms, 384 k-points, 81 empty bands, k·p interpolation between the k-points): 20 min on 4 vCPUs (AMD EPYC)."]}}